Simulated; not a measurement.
{"formula": "Ni2IrCu", "space_group": "Cmmm", "property": "optical response and colour of a metal", "method": {"name": "r²SCAN", "program": "dft", "known_error": "In our tests on 21 metals, its reflectance near 633 nm missed the measured one by 4 percentage points in the median, but by 19 to 28 in copper, TiN and AuAl₂, and in an earlier test by 38 in VN."}, "notes": ["The spectrum is that of independent particles, without local fields or spin–orbit coupling. The free electrons' damping isn't calculated, but taken as 0.1 eV. The transitions between bands are smeared by 0.1 eV, and their lifetimes, which would smooth peaks and dips, are left out.", "A reflectance is a flat surface's at normal incidence, and the colour is that of its mirror reflection in daylight. They and ε are means over polarisations. The film is free-standing and has that mean ε, and the sunlight is AM1.5G. The sphere is far smaller than the wavelength, and a value for a range is a mean over photon energy.", "r²SCAN puts the filled d bands of Cu too high, so any transitions from them begin too low, in a true metal by some tenths of an eV. These are the figures of the magnetic order that is given, and can change much with that order. The plasma energy and colour can be far off if the moments are false.", "The lowest plasmon is taken as the first energy at which ε₁ rises through zero with an ε₂ under 2, or under 5 if that zero is sharp. The strongest peak of energy loss can lie far higher. Over 8 eV ε₁ often grazes zero, so the plasmon can be many eV wide, and another zero could have counted. Its energy hasn't been tested against measurement.", "The remaining notes are on the crystal's structure and ground state.", "r²SCAN can give a metal moments that are too large, or that the real one lacks, and can choose the wrong order."], "structure": {"cell": {"a": 5.128, "b": 7.179, "c": 2.568}, "sites": [["Ni", "4e", 0.25, 0.25, 0], ["Ir", "2c", 0.5, 0, 0.5], ["Cu", "2d", 0, 0, 0.5]], "relaxed_in": "r²SCAN", "starting_structure": "a calculated one from the Alexandria database"}, "values": {"unscreened_plasma_energy_of_free_electrons_eV": 5.77, "least_unscreened_plasma_energy_over_polarisations_eV": 4.97, "polarisation_of_plasmon_and_onset": "along c", "lowest_plasmon_eV": 16.53, "interband_onset_eV": null, "reflectance_percent": {"450 nm": 64, "550 nm": 68, "633 nm": 70, "650 nm": 70}, "permittivity_at_633_nm": {"ε1": -15, "ε2": 24}, "interband_ε2": {"0.5 eV": 123, "0.75 eV": 70, "1 eV": 57, "1.25 eV": 41, "1.5 eV": 32, "2 eV": 23, "3 eV": 13, "5 eV": 5.2}, "plasmonic_quality_−ε1/ε2_at_633_nm": 0.62, "colour_CIELAB": {"L*": 86, "a*": 0, "b*": 3, "C*": 3}, "sunlight_absorbed_by_an_opaque_piece_percent": 27, "daylight_through_a_10_nm_film_percent": 18, "width_of_hyperbolic_range_eV": 0.0, "absorption_of_a_small_sphere_in_water_um2_per_um3": {"400 to 700 nm": 13, "700 to 1350 nm": 3.0}, "mean_interband_ε2_from_800_to_2500_nm": 59}, "ground_state": {"method": "r²SCAN", "program": "dft", "energy_above_hull_meV_per_atom": 43, "magnetic_order": "ferromagnetic"}, "notes_on_the_results": {"notes": ["The free electrons' plasma energy is 5.77 eV (5.0 along a, 5.4 along b and 6.8 along c). The plasmon is given for light polarised along c, where the crystal conducts best. That polarisation's ε₁ first rises through zero at 5.91 eV, but with an ε₂ of 4.6 that is too damped to count as a plasmon. With such a loss a zero counts only if its width is under a fifth of its energy, and this one's width is 2.05 eV. The lowest zero that is sharp, or has little loss, is the plasmon at 16.53 eV.", "Up to 8 eV, the mean ε₂ of the transitions between bands has a local peak of 5.4 at 6.5 eV. For light polarised along c, the ε₂ of the transitions between bands is already over 1 at 0.3 eV, the lowest energy that is looked at, so no onset is given. A clear window, in which it stays under 1 just above the plasmon, is looked for only where the plasmon lies under 5 eV.", "The absorption of a small sphere of it in water has no strong, clear peak between 0.5 and 5 eV, but rises to 98 μm² per μm³ by 5 eV. The sphere's plasmon needs ε₁ near −3.5 and a small ε₂.", "From 5.91 eV to 6.32 eV, ε₁ is negative for one polarisation and positive for another, and that is the widest of several such stretches. But to count as hyperbolic it has to be larger in size than ε₂ in both, and no such range is 0.05 eV wide. Within that stretch it comes nearest at 5.96 eV, where ε is −0.05 + 5.0i along a, −0.57 + 4.3i along b and 0.17 + 5.0i along c."]}, "run_times": {"this_property": ["r²SCAN single point with independent-particle optics (4 atoms, 4,394 k-points, 71 bands, k·p interpolation between the k-points, spin-polarised): 1.7 min on 16 vCPUs (AMD EPYC)."]}}